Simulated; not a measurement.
{"film": "hydrogenated amorphous silicon carbonitride (SiCN:H) with 39% H", "gas": "NH₃", "bond": "Si–N", "reaction": "Si–N + NH₃ → Si–NH₂ + H–N", "method": "Plane-wave PAW DFT in VASP 6.6.1, at Γ, in fixed periodic cells with one molecule and no spin. The learned potential PET-MAD, with D3(BJ), proposed paths from each bond's roomiest sides, chose the bonds that DFT repeats, and chose the optimiser's steps. r²SCAN+rVV10 converged every minimum and saddle on its own forces at 400 eV, and relaxed down both sides of each saddle. Vibrations, and the energies that an outcome or a doubt quotes, are also at those settings. The other energies are single points at those structures, at 600 eV and with harder PAW datasets for most non-metals, in r²SCAN+rVV10, r²SCAN, rev-vdW-DF2 and PBE0-D3(BJ), of which the last three may prefer other structures. The top and the products were also tried as a triplet and with opposed spins, in r²SCAN+rVV10.", "cells": "The film is modelled by 5 periodic cells, with no surface, which were chosen from 12 for a low energy and a wide gap. Each was built from chosen groups, with no dangling bond, by Wooten, Winer and Weaire's bond switching on our own rough springs, at a chosen 1.9 g/cm³, so its chemistry is assumed, and a deposited film has more defects. The learned potential PET-MAD-S 1.6 then relaxed each, with or without a brief anneal, and kept whichever of 50 or more local disturbances lowered it, and r²SCAN+rVV10 relaxed it to zero stress. This record uses 3 of them, with their atoms relaxed again in VASP.", "atoms_in_a_cell": {"Si": 36, "N": 22, "C": 28, "H": 54}, "check_against_measurements": "These reactions missed our check against the literature, which is thin, and covers only H₂O and H₂ at Si–O, Ge–O, Si–Si and Si–N. With zero-point energies, r²SCAN+rVV10's lowest energies of reaction were 0.5 to 1.6 eV under four measured enthalpies, in silica, a sodium silicate and amorphous silicon, with one sign right. That mean error of 1.1 eV, or 530% of their size, misses both our first mark of 35% and the looser 0.3 eV that replaced it. Looking afterwards, we found each measured value between our lowest and typical ones, so these quickly made cells' most strained bonds are probably weaker than those that such measurements see. Only two of three measured orders were right, as H₂ came out harder to free from silicon than from its nitride. Two barriers met their mark of 25% on average, which says little: H₂'s release from silicon was 36% too high, and SiO₂'s typical barrier for H₂O matched a value that a model only extrapolates from the growth of cracks.", "known_errors": "In 14 such reactions of small molecules, all four functionals put the top too low against CCSD(T), by 0.16 to 0.23 eV on average (12 to 18%). So their agreement doesn't bound the error, and a rate may be 10³ to 10⁴ times too high at 25 °C, though tunnelling would raise the true one. Their energies of reaction were 0.03 to 0.05 eV off (4 to 8%). At 26 bonds in films, none of them a sulphide or selenide, our second DFT code agreed in r²SCAN+rVV10 to about 0.01 eV (1 to 2%). So did a 2×2×2 mesh, but for In₂O₃ and silicon's Si–Si, where it was 0.05 to 0.08 eV higher (3 to 13%). The search can miss the molecule's lowest pose near a bond, which leaves a barrier too low. The rest is by the learned potential. In a cell twice as wide, tops moved by 0.05 eV on average (3%) and products by 0.08 eV (13%), mostly down. The choice of random bonds leaves a typical value unsure by about 0.2 eV (11% of a top, and 27% of an energy of reaction), and a lowest value depends on these cells' few most strained bonds. In eight cases of silicon's compounds with no metal, a search with twice the effort moved no lowest or median top or energy of reaction by over 0.07 eV (7% of their mean size).", "definitions": "The molecule H–Y splits across one of the film's bonds M–X, to give M–Y and X–H. Here M is Si, X is N, and Y is the molecule's N. Energies over the free gas include the strain of making room in a cell of fixed volume, which a surface would spare, and which can outweigh the bonds' own energies in a dense film or for a large molecule. The molecule reacts alone, inside the film. A second molecule, a surface, a charge or a radical can lower the barrier greatly. Other reactions, as where H goes to an atom that isn't bonded to M, weren't searched, and may be easier or end lower. These products too may lie lower once they have moved further apart. The top is the path's highest saddle, and the barrier counts from the lowest minimum found before it, which is usually the intact molecule near the bond or bound to M. Its way through the film to that minimum isn't included, and may be the slower step. The potential also proposed other forms of the molecule and of the products near the path's two ends, and the ways between those and the path weren't followed. The energy of reaction is that of the products' lowest form found. Where the film relaxed lower once the gas was taken away, energies count from that. Rates are for one bond, by harmonic transition-state theory, with no tunnelling or back reaction. Only the molecule, M, X and X's own H vibrate, none more softly than 60 cm⁻¹. A prefactor goes with the barrier as given, and so holds the zero-point term. The rate at 1 bar is the rate once there times the chance that a molecule is there, in equilibrium with an ideal gas, and free energies have each gas at 1 bar. The film needn't last at these temperatures.", "search": "The cells have 174 such bonds. The potential searched 24 at random, and 24 more whose tops or products were their cell's lowest in a quicker look at the rest. At the random ones it found a saddle at 23 and other bonds reacting too or instead at 1. Those counts aren't DFT's.", "summary_eV": {"the lowest top over the free gas": {"r²SCAN+rVV10": 0.71, "r²SCAN": 0.95, "rev-vdW-DF2": 0.78, "PBE0-D3(BJ)": 0.7}, "the barrier at the bond with the lowest top": {"r²SCAN+rVV10": 1.16, "r²SCAN": 1.2, "rev-vdW-DF2": 1.23, "PBE0-D3(BJ)": 1.15}, "the lowest energy of reaction": {"r²SCAN+rVV10": -1.19, "r²SCAN": -0.98, "rev-vdW-DF2": -0.92, "PBE0-D3(BJ)": -1.15}, "a typical top over the free gas": {"r²SCAN+rVV10": 2.31, "r²SCAN": 2.56, "rev-vdW-DF2": 2.28, "PBE0-D3(BJ)": 2.3, "note": "It's over 3 bonds. M and X stay bonded at 1 of them. A doubt at one of them: The path's own end is only 0.12 eV under its top, so the way on to the products' lowest form may pass higher."}, "a typical barrier": {"r²SCAN+rVV10": 2.49, "r²SCAN": 2.54, "rev-vdW-DF2": 2.42, "PBE0-D3(BJ)": 2.49, "note": "It's over 3 bonds. M and X stay bonded at 1 of them. A doubt at one of them: The path's own end is only 0.12 eV under its top, so the way on to the products' lowest form may pass higher."}, "a typical energy of reaction": {"r²SCAN+rVV10": 1.11, "r²SCAN": 1.34, "rev-vdW-DF2": 1.12, "PBE0-D3(BJ)": 1.12, "note": "It's over 3 bonds. M and X stay bonded at 1 of them."}}, "methods_agree_on": {"the sign of the lowest energy of reaction": true, "the sign of a typical energy of reaction": true, "the order of the bonds' tops": true, "the order of their energies of reaction": true}, "bonds": [{"cell": 1, "atoms_M_and_X": [11, 41], "chosen_for": "a low top", "outcome": "The path has one saddle. The barrier counts from another minimum of the molecule's, which lies 0.57 eV under the path's start. With the rest of the film held, the reacting atoms have no unstable vibration at the top, so their softest stands in for it, and any rate is rougher.", "over_the_free_gas_and_the_bare_film_eV": {"before the top": {"r²SCAN+rVV10": -0.39, "r²SCAN": -0.21, "rev-vdW-DF2": -0.39, "PBE0-D3(BJ)": -0.39}, "top": {"r²SCAN+rVV10": 0.8, "r²SCAN": 1.05, "rev-vdW-DF2": 0.82, "PBE0-D3(BJ)": 0.76}, "products": {"r²SCAN+rVV10": -0.5, "r²SCAN": -0.28, "rev-vdW-DF2": -0.32, "PBE0-D3(BJ)": -0.53}}, "barrier_eV": {"r²SCAN+rVV10": 1.2, "r²SCAN": 1.26, "rev-vdW-DF2": 1.21, "PBE0-D3(BJ)": 1.15}, "r²SCAN+rVV10": {"zero-point_energies_to_add_eV": {"before the top": 0.03, "top": 0.12, "products": 0.1}, "bare_film": {"M's_neighbours_Å": "N 1.71, N 1.77, N 1.78, C 1.86", "X's_neighbours_Å": "Si 1.74, Si 1.75, Si 1.77", "angles_at_X_from_M_degrees": [118, 122], "distances_Å": {"M–X": 1.77}, "Bader_charges": {"M": 3.03, "X": -2.31}, "gap_at_Γ_eV": {"r²SCAN+rVV10": 3.94, "PBE0-D3(BJ)": 5.49}}, "before the top": {"distances_Å": {"M–X": 1.77, "M–Y": 5.04, "Y–H": 1.02, "X–H": 5.37}, "Bader_charges": {"M": 3.03, "X": -2.31, "Y": -1.19, "H": 0.39}, "Y's_neighbours_Å": "H 1.02, H 1.02, H 1.02", "gap_at_Γ_eV": {"r²SCAN+rVV10": 3.85, "PBE0-D3(BJ)": 5.43}}, "top": {"distances_Å": {"M–X": 2.66, "M–Y": 1.89, "Y–H": 1.04, "X–H": 2.54}, "Bader_charges": {"M": 2.99, "X": -2.2, "Y": -1.46, "H": 0.49}, "gap_at_Γ_eV": {"r²SCAN+rVV10": 3.88, "PBE0-D3(BJ)": 5.45}}, "products": {"distances_Å": {"M–X": 3.5, "M–Y": 1.69, "Y–H": 2.55, "X–H": 1.02}, "Bader_charges": {"M": 3.05, "X": -2.03, "Y": -1.68, "H": 0.48}, "Y's_neighbours_Å": "H 1.01, H 1.01, Si 1.69", "gap_at_Γ_eV": {"r²SCAN+rVV10": 4.06, "PBE0-D3(BJ)": 5.62}}, "atoms_about_M_at_the_top_Å": "Si(M) 0.00 0.00 0.00; N -0.49 -0.68 -1.50; N -0.54 -1.15 1.20; C -0.74 1.73 0.00; N(Y) 1.45 0.56 1.08; H 0.19 -0.32 -2.18; H -1.52 -1.39 1.03; H 1.02 1.23 1.72; H -0.90 2.07 -1.03; H -1.72 1.71 0.48; H(H) 2.24 1.05 0.60; H -0.14 2.49 0.51; H 1.98 -0.08 1.72; N(X) 2.06 -0.02 -1.69; Si 2.83 -1.50 -1.46; Si 3.06 1.32 -1.70; N 1.79 -2.93 -1.54; H 2.31 2.60 -1.78; N 3.69 -1.37 0.09; N 3.95 1.36 -0.15; N 3.23 -0.75 2.86; H 2.20 1.97 3.28; H 3.47 2.45 2.12; Si 4.91 -0.09 0.12; H 4.50 2.21 -0.03; N 4.17 -1.67 -2.57; N 4.32 1.23 -2.92", "rates": {"25 °C": {"log10_prefactor_per_s": 8.7, "log10_rate_once_there_per_s": -11.5, "log10_rate_at_1_bar_per_s": -11.6, "its_range_over_the_methods": [-14.9, -10.8], "free_energy_of_reaction_eV": 0.05}, "400 °C": {"log10_prefactor_per_s": 8.9, "log10_rate_once_there_per_s": -0.1, "log10_rate_at_1_bar_per_s": -2.4, "its_range_over_the_methods": [-4.3, -2.1], "free_energy_of_reaction_eV": 0.66}, "900 °C": {"log10_prefactor_per_s": 8.8, "log10_rate_once_there_per_s": 3.7, "log10_rate_at_1_bar_per_s": 0.6, "its_range_over_the_methods": [-0.5, 0.7], "free_energy_of_reaction_eV": 1.41}}}}, {"cell": 1, "atoms_M_and_X": [16, 51], "chosen_for": "a low top", "outcome": "The path has one saddle.", "over_the_free_gas_and_the_bare_film_eV": {"before the top": {"r²SCAN+rVV10": -0.45, "r²SCAN": -0.26, "rev-vdW-DF2": -0.45, "PBE0-D3(BJ)": -0.45}, "top": {"r²SCAN+rVV10": 0.71, "r²SCAN": 0.95, "rev-vdW-DF2": 0.78, "PBE0-D3(BJ)": 0.7}, "products": {"r²SCAN+rVV10": -0.3, "r²SCAN": -0.06, "rev-vdW-DF2": -0.15, "PBE0-D3(BJ)": -0.34}}, "barrier_eV": {"r²SCAN+rVV10": 1.16, "r²SCAN": 1.2, "rev-vdW-DF2": 1.23, "PBE0-D3(BJ)": 1.15}, "r²SCAN+rVV10": {"zero-point_energies_to_add_eV": {"before the top": 0.04, "top": 0.01, "products": 0.13}, "top's_imaginary_wavenumber_with_the_rest_of_the_film_held_per_cm": 1265, "bare_film": {"M's_neighbours_Å": "N 1.77, N 1.80, C 1.89, C 1.92", "X's_neighbours_Å": "H 1.02, Si 1.77, Si 1.78", "angles_at_X_from_M_degrees": [116, 118], "distances_Å": {"M–X": 1.77}, "Bader_charges": {"M": 2.87, "X": -1.93}, "gap_at_Γ_eV": {"r²SCAN+rVV10": 3.94, "PBE0-D3(BJ)": 5.49}}, "before the top": {"distances_Å": {"M–X": 1.76, "M–Y": 4.14, "Y–H": 1.02, "X–H": 3.76}, "Bader_charges": {"M": 2.87, "X": -1.99, "Y": -1.19, "H": 0.4}, "Y's_neighbours_Å": "H 1.02, H 1.02, H 1.02", "gap_at_Γ_eV": {"r²SCAN+rVV10": 3.88, "PBE0-D3(BJ)": 5.46}}, "top": {"distances_Å": {"M–X": 2.01, "M–Y": 1.93, "Y–H": 1.3, "X–H": 1.28}, "Bader_charges": {"M": 2.9, "X": -1.79, "Y": -1.46, "H": 0.51}, "gap_at_Γ_eV": {"r²SCAN+rVV10": 3.91, "PBE0-D3(BJ)": 5.46}}, "products": {"distances_Å": {"M–X": 2.28, "M–Y": 1.74, "Y–H": 2.51, "X–H": 1.02}, "Bader_charges": {"M": 2.93, "X": -1.61, "Y": -1.57, "H": 0.44}, "Y's_neighbours_Å": "H 1.01, H 1.01, Si 1.74", "gap_at_Γ_eV": {"r²SCAN+rVV10": 3.9, "PBE0-D3(BJ)": 5.45}}, "atoms_about_M_at_the_top_Å": "Si(M) 0.00 0.00 0.00; N 0.96 0.79 1.32; N(Y) 0.86 -1.73 0.00; C 0.77 0.51 -1.71; C -1.76 0.77 -0.45; N(X) -0.93 -1.15 1.36; H(H) 0.16 -1.76 1.10; H -2.35 -0.13 -0.65; H 0.03 1.20 -2.14; H -1.54 -1.80 0.85; H 0.47 -2.38 -0.69; H 1.87 -1.74 -0.10; Si 0.07 1.91 2.31; Si -1.85 -0.52 2.71; H 2.81 -1.08 1.63; H -3.25 -1.85 0.65; C -2.54 -2.08 3.61", "rates": {"25 °C": {"log10_prefactor_per_s": 11.2, "log10_rate_once_there_per_s": -8.5, "log10_rate_at_1_bar_per_s": -8.5, "its_range_over_the_methods": [-11.1, -8.3], "free_energy_of_reaction_eV": 0.28}, "400 °C": {"log10_prefactor_per_s": 10.3, "log10_rate_once_there_per_s": 1.6, "log10_rate_at_1_bar_per_s": -0.6, "its_range_over_the_methods": [-2.4, -0.6], "free_energy_of_reaction_eV": 0.87}, "900 °C": {"log10_prefactor_per_s": 10.0, "log10_rate_once_there_per_s": 5.0, "log10_rate_at_1_bar_per_s": 1.8, "its_range_over_the_methods": [0.8, 1.9], "free_energy_of_reaction_eV": 1.62}}}}, {"cell": 1, "atoms_M_and_X": [17, 41], "chosen_for": "being typical", "no_result": "r²SCAN+rVV10 gave no result here. Other bonds reacted."}, {"cell": 1, "atoms_M_and_X": [31, 37], "chosen_for": "being typical", "outcome": "The path has one saddle. The barrier counts from another minimum of the molecule's, which lies 0.07 eV under the path's start. With the rest of the film held, the reacting atoms have no unstable vibration at the top, so their softest stands in for it, and any rate is rougher.", "over_the_free_gas_and_the_bare_film_eV": {"before the top": {"r²SCAN+rVV10": -0.43, "r²SCAN": -0.25, "rev-vdW-DF2": -0.41, "PBE0-D3(BJ)": -0.43}, "top": {"r²SCAN+rVV10": 1.84, "r²SCAN": 2.07, "rev-vdW-DF2": 1.76, "PBE0-D3(BJ)": 1.87}, "products": {"r²SCAN+rVV10": 1.17, "r²SCAN": 1.38, "rev-vdW-DF2": 1.18, "PBE0-D3(BJ)": 1.2}}, "barrier_eV": {"r²SCAN+rVV10": 2.27, "r²SCAN": 2.32, "rev-vdW-DF2": 2.17, "PBE0-D3(BJ)": 2.3}, "r²SCAN+rVV10": {"zero-point_energies_to_add_eV": {"before the top": 0.04, "top": 0.07, "products": 0.06}, "bare_film": {"M's_neighbours_Å": "N 1.77, C 1.85, C 1.86, C 1.88", "X's_neighbours_Å": "Si 1.72, Si 1.73, Si 1.77", "angles_at_X_from_M_degrees": [113, 119], "distances_Å": {"M–X": 1.77}, "Bader_charges": {"M": 2.87, "X": -2.33}, "gap_at_Γ_eV": {"r²SCAN+rVV10": 3.94, "PBE0-D3(BJ)": 5.49}}, "before the top": {"distances_Å": {"M–X": 1.77, "M–Y": 5.54, "Y–H": 1.02, "X–H": 5.22}, "Bader_charges": {"M": 2.87, "X": -2.33, "Y": -1.18, "H": 0.41}, "Y's_neighbours_Å": "H 1.02, H 1.02, H 1.02", "gap_at_Γ_eV": {"r²SCAN+rVV10": 3.85, "PBE0-D3(BJ)": 5.44}}, "top": {"distances_Å": {"M–X": 2.51, "M–Y": 1.96, "Y–H": 1.05, "X–H": 1.69}, "Bader_charges": {"M": 2.75, "X": -2.2, "Y": -1.45, "H": 0.54}, "gap_at_Γ_eV": {"r²SCAN+rVV10": 3.63, "PBE0-D3(BJ)": 5.19}}, "products": {"distances_Å": {"M–X": 3.36, "M–Y": 1.78, "Y–H": 1.63, "X–H": 1.05}, "Bader_charges": {"M": 2.83, "X": -2.12, "Y": -1.56, "H": 0.53}, "Y's_neighbours_Å": "H 1.02, H 1.02, Si 1.78", "gap_at_Γ_eV": {"r²SCAN+rVV10": 3.81, "PBE0-D3(BJ)": 5.39}}, "atoms_about_M_at_the_top_Å": "Si(M) 0.00 0.00 0.00; C -0.69 -1.56 0.75; C -0.63 1.27 1.25; C 1.90 0.25 0.11; N(Y) 0.38 -0.23 -1.91; H 0.13 -1.89 1.42; H(H) -0.58 -0.12 -2.33; H 2.09 1.25 -0.30; H -0.05 2.20 1.14; H 0.74 -1.19 -2.07; N(X) -2.03 0.07 -1.47; H 2.44 -0.46 -0.52; H 1.08 0.43 -2.26; H 2.35 0.22 1.10; Si 0.07 0.59 2.92; Si -2.49 1.66 -1.65; C -1.06 2.86 -1.58; H -0.24 2.62 -2.28; Si -2.90 -1.35 -1.61; N -1.80 -2.74 -1.72; H -3.68 -1.54 -0.35; C -3.49 2.12 -0.10; H 1.06 -2.60 -3.27; H -0.95 1.83 -4.57; N -3.23 2.09 -3.22; C -4.12 -1.40 -3.01", "rates": {"25 °C": {"log10_prefactor_per_s": 10.4, "log10_rate_once_there_per_s": -27.9, "log10_rate_at_1_bar_per_s": -28.0, "its_range_over_the_methods": [-31.2, -26.4], "free_energy_of_reaction_eV": 1.68}, "400 °C": {"log10_prefactor_per_s": 10.3, "log10_rate_once_there_per_s": -6.7, "log10_rate_at_1_bar_per_s": -9.3, "its_range_over_the_methods": [-11.1, -8.7], "free_energy_of_reaction_eV": 2.28}, "900 °C": {"log10_prefactor_per_s": 10.2, "log10_rate_once_there_per_s": 0.5, "log10_rate_at_1_bar_per_s": -3.1, "its_range_over_the_methods": [-4.1, -2.7], "free_energy_of_reaction_eV": 3.03}}}}, {"cell": 1, "atoms_M_and_X": [34, 37], "chosen_for": "being typical", "outcome": "The path has one saddle. The barrier counts from another minimum of the molecule's, which lies 0.33 eV under the path's start. The products' lowest form is 0.60 eV under the path's own end. M and X stay bonded in the products.", "over_the_free_gas_and_the_bare_film_eV": {"before the top": {"r²SCAN+rVV10": -0.41, "r²SCAN": -0.23, "rev-vdW-DF2": -0.42, "PBE0-D3(BJ)": -0.41}, "top": {"r²SCAN+rVV10": 2.15, "r²SCAN": 2.4, "rev-vdW-DF2": 2.13, "PBE0-D3(BJ)": 2.17}, "products": {"r²SCAN+rVV10": 1.42, "r²SCAN": 1.67, "rev-vdW-DF2": 1.45, "PBE0-D3(BJ)": 1.4}}, "barrier_eV": {"r²SCAN+rVV10": 2.57, "r²SCAN": 2.63, "rev-vdW-DF2": 2.55, "PBE0-D3(BJ)": 2.58}, "r²SCAN+rVV10": {"zero-point_energies_to_add_eV": {"before the top": 0.03, "top": -0.02, "products": 0.12}, "top's_imaginary_wavenumber_with_the_rest_of_the_film_held_per_cm": 908, "bare_film": {"M's_neighbours_Å": "N 1.72, N 1.77, C 1.84, C 1.89", "X's_neighbours_Å": "Si 1.72, Si 1.73, Si 1.77", "angles_at_X_from_M_degrees": [113, 121], "distances_Å": {"M–X": 1.72}, "Bader_charges": {"M": 2.95, "X": -2.33}, "gap_at_Γ_eV": {"r²SCAN+rVV10": 3.94, "PBE0-D3(BJ)": 5.49}}, "before the top": {"distances_Å": {"M–X": 1.73, "M–Y": 4.88, "Y–H": 1.02, "X–H": 4.29}, "Bader_charges": {"M": 2.95, "X": -2.33, "Y": -1.18, "H": 0.4}, "Y's_neighbours_Å": "H 1.02, H 1.02, H 1.02", "gap_at_Γ_eV": {"r²SCAN+rVV10": 3.89, "PBE0-D3(BJ)": 5.47}}, "top": {"distances_Å": {"M–X": 1.88, "M–Y": 1.98, "Y–H": 1.47, "X–H": 1.18}, "Bader_charges": {"M": 2.94, "X": -2.15, "Y": -1.44, "H": 0.49}, "gap_at_Γ_eV": {"r²SCAN+rVV10": 3.81, "PBE0-D3(BJ)": 5.38}}, "products": {"distances_Å": {"M–X": 1.84, "M–Y": 2.1, "Y–H": 3.18, "X–H": 1.02}, "Bader_charges": {"M": 2.94, "X": -1.94, "Y": -1.6, "H": 0.4}, "Y's_neighbours_Å": "H 1.02, H 1.02, Si 1.82, Si 2.10", "other_bonds_changed": {"made": {"Si–N(Y)": 1}}, "gap_at_Γ_eV": {"r²SCAN+rVV10": 3.77, "PBE0-D3(BJ)": 5.31}}, "atoms_about_M_at_the_top_Å": "Si(M) 0.00 0.00 0.00; N -0.51 0.57 -1.64; N(X) 1.05 -1.52 0.38; C -0.77 0.63 1.63; C 1.54 1.22 0.04; N(Y) -1.30 -1.49 0.04; H(H) -0.02 -1.93 0.63; H -1.72 0.12 1.84; H 1.99 1.25 1.04; H 2.32 0.90 -0.66; H -1.52 -1.93 -0.85; H -2.18 -1.34 0.53; Si -1.70 1.83 -1.40; H -2.96 0.50 0.19; Si 1.34 -2.66 -0.95; Si 2.34 -1.46 1.63; H 0.22 -2.58 -1.91; H 3.01 -0.98 -1.46; H -3.29 0.04 -1.47; H -1.36 -1.71 3.25; C 2.85 -2.00 -1.82; C 2.05 -3.10 2.42; N 1.28 -4.25 -0.24; H -0.84 -4.74 0.82", "rates": {"25 °C": {"log10_prefactor_per_s": 11.1, "log10_rate_once_there_per_s": -32.3, "log10_rate_at_1_bar_per_s": -32.3, "its_range_over_the_methods": [-35.3, -32.1], "free_energy_of_reaction_eV": 2.01}, "400 °C": {"log10_prefactor_per_s": 10.2, "log10_rate_once_there_per_s": -9.0, "log10_rate_at_1_bar_per_s": -11.2, "its_range_over_the_methods": [-13.0, -11.0], "free_energy_of_reaction_eV": 2.65}, "900 °C": {"log10_prefactor_per_s": 9.9, "log10_rate_once_there_per_s": -1.1, "log10_rate_at_1_bar_per_s": -4.2, "its_range_over_the_methods": [-5.2, -4.1], "free_energy_of_reaction_eV": 3.45}}}, "doubts": ["Some of these results are doubtful; see the notes after them."], "notes_on_the_results": {"doubts": ["The path's own end is only 0.12 eV under its top, so the way on to the products' lowest form may pass higher."]}}, {"cell": 2, "atoms_M_and_X": [11, 45], "chosen_for": "low products", "outcome": "The path has one saddle.", "over_the_free_gas_and_the_bare_film_eV": {"before the top": {"r²SCAN+rVV10": -0.43, "r²SCAN": -0.21, "rev-vdW-DF2": -0.38, "PBE0-D3(BJ)": -0.39}, "top": {"r²SCAN+rVV10": 3.04, "r²SCAN": 3.29, "rev-vdW-DF2": 3.06, "PBE0-D3(BJ)": 2.98}, "products": {"r²SCAN+rVV10": -1.19, "r²SCAN": -0.98, "rev-vdW-DF2": -0.92, "PBE0-D3(BJ)": -1.15}}, "barrier_eV": {"r²SCAN+rVV10": 3.47, "r²SCAN": 3.51, "rev-vdW-DF2": 3.44, "PBE0-D3(BJ)": 3.38}, "r²SCAN+rVV10": {"zero-point_energies_to_add_eV": {"before the top": 0.04, "top": 0.02, "products": 0.09}, "top's_imaginary_wavenumber_with_the_rest_of_the_film_held_per_cm": 1420, "bare_film": {"M's_neighbours_Å": "N 1.71, N 1.73, N 1.73, N 1.79", "X's_neighbours_Å": "Si 1.73, Si 1.73, Si 1.79", "angles_at_X_from_M_degrees": [112, 127], "distances_Å": {"M–X": 1.79}, "Bader_charges": {"M": 3.08, "X": -2.32}, "gap_at_Γ_eV": {"r²SCAN+rVV10": 3.89, "PBE0-D3(BJ)": 5.46}}, "before the top": {"distances_Å": {"M–X": 1.8, "M–Y": 3.36, "Y–H": 1.02, "X–H": 5.04}, "Bader_charges": {"M": 3.08, "X": -2.32, "Y": -1.18, "H": 0.39}, "Y's_neighbours_Å": "H 1.02, H 1.02, H 1.02", "gap_at_Γ_eV": {"r²SCAN+rVV10": 3.86, "PBE0-D3(BJ)": 5.45}}, "top": {"distances_Å": {"M–X": 1.98, "M–Y": 1.83, "Y–H": 1.4, "X–H": 1.27}, "Bader_charges": {"M": 3.09, "X": -2.17, "Y": -1.49, "H": 0.49}, "gap_at_Γ_eV": {"r²SCAN+rVV10": 3.79, "PBE0-D3(BJ)": 5.47}}, "products": {"distances_Å": {"M–X": 3.32, "M–Y": 1.72, "Y–H": 3.99, "X–H": 1.02}, "Bader_charges": {"M": 3.12, "X": -2.05, "Y": -1.6, "H": 0.47}, "Y's_neighbours_Å": "H 1.01, H 1.01, Si 1.72", "gap_at_Γ_eV": {"r²SCAN+rVV10": 3.86, "PBE0-D3(BJ)": 5.45}}, "atoms_about_M_at_the_top_Å": "Si(M) 0.00 0.00 0.00; N 1.15 -0.70 1.15; N 1.27 0.65 -1.05; N -1.28 0.20 -1.26; N(Y) -1.28 -1.06 0.76; H(H) -1.57 0.30 0.98; N(X) -0.93 1.38 1.07; H 0.85 -1.59 1.55; H -1.03 -0.25 -2.14; H -1.03 -1.60 1.58; H -1.89 -1.60 0.16; Si -1.66 1.81 -1.66; Si -0.53 3.03 0.51; N -0.38 2.89 -1.17; H -3.19 -0.28 0.37; Si -1.04 1.54 2.82; N 0.57 1.08 3.34; H -2.37 -2.14 -1.65; N 0.95 3.40 1.34; N -3.99 0.30 0.57; H -1.91 -3.09 2.07; H -3.62 -2.28 -0.36; H -3.35 -2.07 1.90; C -2.62 0.62 3.45; H -1.54 4.06 0.76; C -2.66 -2.52 2.62; H -3.35 3.04 1.09; Si -4.06 1.05 2.18; C -1.29 3.39 3.24", "rates": {"25 °C": {"log10_prefactor_per_s": 11.2, "log10_rate_once_there_per_s": -47.5, "log10_rate_at_1_bar_per_s": -47.6, "its_range_over_the_methods": [-51.1, -46.2], "free_energy_of_reaction_eV": -0.64}, "400 °C": {"log10_prefactor_per_s": 10.4, "log10_rate_once_there_per_s": -15.6, "log10_rate_at_1_bar_per_s": -18.3, "its_range_over_the_methods": [-20.2, -17.9], "free_energy_of_reaction_eV": -0.05}, "900 °C": {"log10_prefactor_per_s": 10.2, "log10_rate_once_there_per_s": -4.7, "log10_rate_at_1_bar_per_s": -8.4, "its_range_over_the_methods": [-9.5, -8.2], "free_energy_of_reaction_eV": 0.69}}}}, {"cell": 3, "atoms_M_and_X": [19, 57], "chosen_for": "being typical", "outcome": "The path has 2 saddles. The barrier counts from another minimum of the molecule's, which lies 1.74 eV under the path's start. With the rest of the film held, the reacting atoms have no unstable vibration at the top, so their softest stands in for it, and any rate is rougher. The products' lowest form is 1.33 eV under the path's own end.", "over_the_free_gas_and_the_bare_film_eV": {"before the top": {"r²SCAN+rVV10": 0.3, "r²SCAN": 0.54, "rev-vdW-DF2": 0.41, "PBE0-D3(BJ)": 0.27}, "top": {"r²SCAN+rVV10": 2.94, "r²SCAN": 3.21, "rev-vdW-DF2": 2.94, "PBE0-D3(BJ)": 2.85}, "products": {"r²SCAN+rVV10": 0.72, "r²SCAN": 0.98, "rev-vdW-DF2": 0.73, "PBE0-D3(BJ)": 0.75}}, "barrier_eV": {"r²SCAN+rVV10": 2.65, "r²SCAN": 2.67, "rev-vdW-DF2": 2.53, "PBE0-D3(BJ)": 2.58}, "r²SCAN+rVV10": {"zero-point_energies_to_add_eV": {"before the top": 0.08, "top": 0.1, "products": 0.13}, "each_step's_start,_saddle_and_end_over_the_path's_start,_at_the_search's_settings,_eV": [[0.0, 0.9, 0.17], [0.17, 0.33, 0.01]], "bare_film": {"M's_neighbours_Å": "N 1.69, N 1.72, N 1.75, C 1.83", "X's_neighbours_Å": "H 1.02, Si 1.72, Si 1.72", "angles_at_X_from_M_degrees": [118, 128], "distances_Å": {"M–X": 1.72}, "Bader_charges": {"M": 3.05, "X": -1.97}, "gap_at_Γ_eV": {"r²SCAN+rVV10": 4.08, "PBE0-D3(BJ)": 5.67}}, "before the top": {"distances_Å": {"M–X": 1.72, "M–Y": 5.24, "Y–H": 1.02, "X–H": 3.68}, "Bader_charges": {"M": 3.05, "X": -1.97, "Y": -1.18, "H": 0.4}, "Y's_neighbours_Å": "H 1.02, H 1.02, H 1.02", "gap_at_Γ_eV": {"r²SCAN+rVV10": 4.02, "PBE0-D3(BJ)": 5.61}}, "top": {"distances_Å": {"M–X": 1.84, "M–Y": 2.69, "Y–H": 1.96, "X–H": 1.04}, "Bader_charges": {"M": 3.02, "X": -1.87, "Y": -1.48, "H": 0.52}, "other_bonds_changed": {"made": {"Si–N(Y)": 1}}, "gap_at_Γ_eV": {"r²SCAN+rVV10": 3.27, "PBE0-D3(BJ)": 4.89}}, "products": {"distances_Å": {"M–X": 4.23, "M–Y": 1.79, "Y–H": 2.54, "X–H": 1.02}, "Bader_charges": {"M": 3.04, "X": -1.55, "Y": -1.78, "H": 0.38}, "Y's_neighbours_Å": "H 1.02, H 1.05, Si 1.79, Si 1.98", "other_bonds_changed": {"made": {"Si–N(Y)": 1}}, "gap_at_Γ_eV": {"r²SCAN+rVV10": 4.21, "PBE0-D3(BJ)": 5.74}}, "atoms_about_M_at_the_top_Å": "Si(M) 0.00 0.00 0.00; N 0.77 1.35 -0.67; N -1.50 0.52 0.72; C -0.31 -1.29 -1.21; N(X) 1.38 -0.45 1.13; H 0.92 -0.26 2.07; H(H) 1.37 -1.48 1.08; H 0.26 2.21 -0.80; N(Y) -0.38 -2.37 1.21; H -1.06 -1.92 1.82; Si -0.96 -0.40 -2.69; Si -1.31 1.03 2.38; Si 2.24 1.19 -1.55; Si -1.20 -2.85 -0.34; Si 3.01 0.31 1.37; N 0.11 0.35 3.31; N 3.35 0.94 -0.21; H -0.14 -3.22 1.72; N 2.24 -2.81 -0.72; H -3.09 -2.07 1.10; H 0.16 -2.38 3.25; H 3.15 -2.53 -0.40; N 2.75 1.20 2.95; C -2.83 -3.06 0.71; H 3.84 -0.89 1.66; N -0.07 -4.31 -0.41; H -2.64 -3.67 1.59; H -1.84 -3.43 3.14", "rates": {"25 °C": {"log10_prefactor_per_s": 11.6, "log10_rate_once_there_per_s": -33.1, "log10_rate_at_1_bar_per_s": -46.8, "its_range_over_the_methods": [-51.3, -45.2], "free_energy_of_reaction_eV": 1.31}, "400 °C": {"log10_prefactor_per_s": 11.4, "log10_rate_once_there_per_s": -8.4, "log10_rate_at_1_bar_per_s": -18.5, "its_range_over_the_methods": [-20.5, -17.8], "free_energy_of_reaction_eV": 1.95}, "900 °C": {"log10_prefactor_per_s": 11.3, "log10_rate_once_there_per_s": -0.1, "log10_rate_at_1_bar_per_s": -8.8, "its_range_over_the_methods": [-9.9, -8.4], "free_energy_of_reaction_eV": 2.77}}}}], "run_times": ["r²SCAN+rVV10 relaxation of the film alone, in VASP, 3 runs (140 atoms): 214 to 271 s each on 16 vCPUs (AMD EPYC, Intel Xeon).", "a search for the reaction's paths with the learned potential PET-MAD and D3(BJ), 3 runs (144 atoms): 7,507 to 7,932 s each on 8 vCPUs (AMD EPYC).", "r²SCAN+rVV10 search for the saddle and its two sides, in VASP, with the learned potential PET-MAD choosing the steps, 7 runs (144 atoms): 2,151 to 12,546 s each on 16 vCPUs (AMD EPYC, Intel Xeon).", "r²SCAN+rVV10 relaxation of the products, in VASP, with the learned potential PET-MAD choosing the steps, 7 runs (144 atoms): 153 to 424 s each on 16 vCPUs (AMD EPYC, Intel Xeon).", "single points in r²SCAN+rVV10, then rev-vdW-DF2, then r²SCAN, then PBE0-D3(BJ), in VASP, 22 runs (4 to 144 atoms): 165 to 1,415 s each on 16 vCPUs (AMD EPYC, Intel Xeon).", "r²SCAN+rVV10 vibrations of the reacting atoms, by finite differences, in VASP, 24 runs (140 to 144 atoms): 596 to 2,737 s each on 16 vCPUs (AMD EPYC, Intel Xeon).", "r²SCAN+rVV10 single points with no spin, opposed spins and as a triplet, in VASP, 12 runs (144 atoms): 394 to 739 s each on 16 vCPUs (AMD EPYC, Intel Xeon).", "r²SCAN+rVV10 relaxation of the film once the gas is taken out, in VASP, with the learned potential PET-MAD choosing the steps, 6 runs (140 atoms): 243 to 699 s each on 16 vCPUs (AMD EPYC, Intel Xeon).", "r²SCAN+rVV10 relaxation and vibrations of the free gas, in VASP (4 atoms): 650 s on 16 vCPUs (Intel Xeon)."]}